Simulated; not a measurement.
{"formula": "RbPa2S5", "space_group": "Immm", "property": "band gap", "method": {"name": "HSE06, without phonons or spin–orbit coupling", "program": "The DFT code, with its own PAW data", "known_error": "We have no test on such magnets, and in our tests on four magnetic dioxides of actinides HSE06 missed the measured gap by 0.3 eV on average."}, "notes": ["HSE06 with spin–orbit coupling isn't set up here for magnets.", "Spin–orbit coupling, which is left out, splits a partly filled f shell, and may change this gap markedly.", "The remaining notes are on the crystal's structure and ground state.", "Few compounds of Pa have been made, so a missing competing phase is likelier than usual.", "A partly filled 5f shell has several states in r²SCAN, and a calculation can end in one that is up to 0.1 eV per atom above the lowest, with another gap and another ranking of the magnetic orders.", "r²SCAN puts the filled 5f levels of protactinium too high and the empty ones too low, which can close a gap, and then makes its magnetic order unreliable.", "r²SCAN+rVV10 can give a metal moments that are too large, or that the real one lacks, and can choose the wrong order."], "caution": "The crystal's structure or ground state is in some doubt; see the notes after the results.", "structure": {"cell": {"a": 4.146, "b": 6.858, "c": 14.215}, "sites": [["Rb", "2a", 0, 0, 0], ["Pa", "4j", 0.5, 0, 0.3149], ["S", "2d", 0.5, 0, 0.5], ["S", "8l", 0, 0.2564, 0.3418]], "relaxed_in": "r²SCAN+rVV10", "starting_structure": "a calculated one from the Open Quantum Materials Database"}, "values": {"band_gap_eV": 0.86, "gap_type": null, "least_direct_gap_eV": null, "band_gap_with_spin_orbit_eV": null, "sizes_of_the_largest_moments_within_atomic_spheres_μB": {"Pa": 0.91}}, "ground_state": {"method": "r²SCAN+rVV10", "program": "dft", "energy_above_hull_meV_per_atom": 0, "band_gap_eV": 0.0, "band_gap_with_spin_orbit_eV": 0.0, "magnetic_order": "ferromagnetic", "kind_of_order_is_decided_in_this_method": false}, "notes_on_the_results": {"notes": ["By itself the majority spin has a gap of 0.86 eV, and the minority spin one of 2.08.", "The band edges were sought over the whole zone, but the least direct gap wasn't.", "HSE06's state is the lowest that the DFT code found in a search among other orbitals, spin states and valences, in the ground state's cell and magnetic order.", "It lies 4.9 meV per atom below the state that HSE06 reaches without a search, which has no gap.", "Atoms of Pa whose moments are alike in size in r²SCAN+rVV10, at about 0.45 μB, have from 0.03 to 0.91 μB in it.", "Its electrons have less symmetry than the structure, which wasn't relaxed in that state.", "A distortion would probably widen the gap.", "The search can miss a lower state, and doesn't try orders of the charges or orbitals that need a larger cell.", "The gap is from a k-mesh of 80 points, and changes by under 1% on one of 286.", "The structure was relaxed as a metal's, since r²SCAN+rVV10 leaves it no gap.", "The remaining notes are on the crystal's structure and ground state.", "The ground state's moments on protactinium are the spins alone, without the orbital moments that spin–orbit coupling brings. The real moments on protactinium, and their order, may be quite different, or they may vanish.", "The magnetic order is undecided, since the lowest states are too close to rank with confidence.", "Spin–orbit coupling takes the ground state's density of states at the Fermi level from 0.28 to 0.68 per eV per atom. So large a change may come from a sharp peak, and is then unreliable."]}, "run_times": {"this_property": ["HSE06 single point (8 atoms, 80 k-points, spin-polarised): 32 s on 16 vCPUs (Intel Xeon).", "HSE06 search for a lower state of the electrons (8 atoms, 80 k-points, spin-polarised): 7.2 min on 16 vCPUs (Intel Xeon).", "HSE06 single point with a search for the band edges (8 atoms, 80 k-points, spin-polarised): 19 s on 16 vCPUs (Intel Xeon).", "HSE06 single point with a search for the band edges, on a denser k-mesh (8 atoms, 286 k-points, spin-polarised): 96 s on 16 vCPUs (Intel Xeon).", "Together these used 2.6 vCPU-hours."]}}